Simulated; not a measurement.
{"formula": "K2ThBr6", "space_group": "P2_1/c", "property": "Bader charges", "method": {"name": "r²SCAN+rVV10, with Bader's analysis of the density", "program": "our DFT code", "known_error": "In our tests on over 100 crystals, our DFT code's and VASP's mean charges of an element differed by 0.01 e in the median, and by about 0.3 e at most, in perchlorates, where our DFT code's match a calculation with all the electrons."}, "notes": ["A Bader charge is not an oxidation state: in a salt it's usually smaller, and in an alloy it also counts how the atoms share the space.", "Our own script averages the atoms' charges, and gives any maximum of the density on a bond between two like atoms of a non-metal or metalloid to those atoms.", "The values leave out spin–orbit coupling.", "The remaining notes are on the crystal's structure and ground state.", "The gap of a halide in r²SCAN+rVV10 is typically 25 to 35% too narrow, by our tests.", "With spin–orbit coupling a gap in r²SCAN+rVV10 is usually too narrow, so it needn't be nearer the real one than the gap without."], "caution": "The crystal's structure or ground state is in some doubt; see the notes after the results.", "values": {"mean_charges_e": {"K": 0.86, "Th": 2.44, "Br": -0.69}, "mean_basin_volumes_Å3": {"K": 22.0, "Th": 21.0, "Br": 42.2}}, "structure": {"cell": {"a": 7.381, "b": 8.23, "c": 12.637, "beta": 123.52}, "sites": [["K", "4e", 0.283, 0.0926, 0.7487], ["Th", "2a", 0, 0, 0], ["Br", "4e", 0.1511, 0.0272, 0.2596], ["Br", "4e", 0.2273, 0.7013, 0.051], ["Br", "4e", 0.3709, 0.1796, 0.0525]], "relaxed_in": "r²SCAN+rVV10", "starting_structure": "a calculated one from the Alexandria database"}, "ground_state": {"method": "r²SCAN+rVV10", "program": "our DFT code", "energy_above_hull_meV_per_atom": 0, "magnetic_order": "none"}, "notes_on_the_results": {"notes": ["The remaining notes are on the crystal's structure and ground state.", "The crystal's relaxation moved far from the starting structure."]}, "run_times": {"this_property": ["Our DFT code, r²SCAN+rVV10 single point with Bader charges (18 atoms, 72 k-points): 20 s on 16 vCPUs (AMD EPYC)."]}}